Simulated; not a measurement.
{"material": "Co(0001) on HfO₂(101) (tetragonal zirconia structure)", "family": "metal films on oxides and halides", "design": {"metal": "Co(0001)", "substrate": "t-HfO2(101)"}, "interface": "Co(0001) on HfO₂(101) (tetragonal zirconia structure)", "metal_structure": "hcp", "model": "A clean film on a clean face, at 0 K. It is strained to a common cell with at least six of its atoms to a layer, and never to a smaller one or a multiple of that, even where the two lattices match, so it usually meets the face at many different sites. The work of adhesion is the work to part them, or twice the metal's surface energy if that is less. The contact angle follows from it by the Young–Dupré equation.", "method": "r²SCAN+rVV10 with PAW at 450 eV, in the DFT code. The learned potential PET-MAD searched for the face's reconstruction and the film's placing, and DFT relaxed the lowest that it found, with the ceramic's lower half held and the film's outer layers rigid. There is no dipole correction. Each material's crystal and surface energy, and an insulator's band edges, were calculated once beforehand, and aren't among this design's timed runs.", "check_against_measurements": {"summary": "The work of adhesion was compared with published wetting, mostly read at second hand (Harding 1970, Ogino 1973, Li 1992, Gladkikh 2015, and others). Nearly all is of liquid drops, whose works were divided by 0.78, the median ratio of the liquids' measured tensions to the calculated surface energies. On 46 pairs, changes were 0.73 J/m² off, against 0.84 for predicting none, but changes of substrate alone were no better than predicting none, and Fe, Co and Ni on silica came out about 1 J/m² too low. So the least change is supported only for a change of metal. A single contact angle, fitted to all pairs, does better, at 0.60. Pairs that reacted in the laboratory were left out, though some are allowed here, such as Ti on MgO. The angle was not scored, and the height and the barrier are unchecked. Three pairs that were found later, on Y₂O₃ and BaTiO₃, were missed by 0.4 to 0.6 J/m², and leave those figures nearly as they are. Only 16 of the listed crystals were compared, so the rest are unchecked, as are films of Sb, Bi and compounds.", "properties": {"work of adhesion": {"bar": "missed, with an error in a change of 0.73 J/m² where at most 0.45 was allowed, and 73% of signs right where 80% were needed", "least_change_taken_as_resolved": "0.8 J/m²"}}, "failed": {"a work of adhesion's change between two substrates": "an error in a change of 0.68 J/m², against a bar of 0.45 and 0.60 for predicting no change"}}, "known_limit": "The work to part is the strained film's, while the metal's surface energy is the unstrained one. The contact angle, the cap on the work of adhesion and any interface energy therefore mix the two, and may be biased where the strain changes the film's area by over 5%, as it does in this cell. The size of that bias wasn't calculated.", "warnings": ["The pair was screened for reactions by a potential with no spin, which can miss this metal's."], "caution": "Some of these results are doubtful; see the notes after them.", "work_of_adhesion_J_per_m2": 1.3, "work_to_part_J_per_m2": 1.3, "work_to_part_before_sides_relax_J_per_m2": 1.88, "work_to_part_by_PET_MAD_J_per_m2": 1.55, "given_back_as_sides_relax_J_per_m2": {"film": 0.18, "ceramic": 0.4}, "contact_angle_degrees": 119, "metal_surface_energy_J_per_m2": 2.55, "ceramic_surface_energy_mean_of_both_faces_J_per_m2": 1.57, "first_layer_above_highest_ceramic_atom_angstrom": 1.61, "first_layer_to_nearest_ceramic_atom": {"Co–O": {"least_angstrom": 2.03, "mean_angstrom": 2.29, "film_atoms": 9, "film_atoms_near_the_least": 7, "near_means_within_angstrom": 0.35}, "Co–Hf": {"least_angstrom": 2.68, "mean_angstrom": 3.04, "film_atoms": 9, "film_atoms_near_the_least": 3, "near_means_within_angstrom": 0.35}}, "in_the_top_angstrom_of_a_cell_of_the_bare_face": "2 O and 2 Hf", "area_angstrom2": 44.9, "film_principal_strains": [-0.0184, -0.0347], "angle_as_laid_between_film_shortest_in_plane_bond_and_face_shortest_repeat_degrees": 0.0, "k_mesh": [4, 4, 1], "electron_barrier_with_HSE06_edges_eV": 2.65, "ceramic_HSE06_gap_on_its_mesh_eV": 6.36, "barrier_range_over_the_middle_atoms_eV": 0.72, "barrier_definition": "The bulk's HSE06 conduction edge, lined up on the electrostatic potential at the slab's middle atoms, less the slab's r²SCAN+rVV10 Fermi level. The range is the span of those atoms' line-ups. That span is between single sites of a thin, relaxed slab, and isn't the mean's error. In 173 test designs the innermost atoms alone moved the mean by at most about 0.25 eV.", "bulk_HSE06_and_r2SCAN_edges_seconds_on_16_CPUs": 11, "structure_relaxed_by_PET_MAD": {"cell_angstrom": [[0.0, -7.137, 0.0], [6.285, -3.569, 0.0], [0.0, 0.0, 26.332]], "elements": ["O", "O", "O", "O", "Hf", "Hf", "Hf", "Hf", "O", "O", "O", "O", "O", "O", "O", "O", "Hf", "Hf", "Hf", "Hf", "O", "O", "O", "O", "O", "O", "O", "O", "Hf", "Hf", "Hf", "Hf", "O", "O", "O", "O", "Co", "Co", "Co", "Co", "Co", "Co", "Co", "Co", "Co", "Co", "Co", "Co", "Co", "Co", "Co", "Co", "Co", "Co", "Co", "Co", "Co", "Co", "Co", "Co", "Co", "Co", "Co", "Co", "Co", "Co", "Co", "Co", "Co", "Co", "Co", "Co"], "positions_angstrom": [[5.249, -5.54, 5.5], [5.249, -9.108, 5.5], [1.784, -7.182, 5.749], [1.784, -3.613, 5.749], [4.037, -7.074, 6.448], [4.037, -3.506, 6.448], [0.816, -5.418, 6.359], [0.816, -1.849, 6.359], [3.204, -5.347, 7.045], [3.204, -8.916, 7.045], [5.906, -7.262, 7.266], [5.906, -3.693, 7.266], [1.049, -5.47, 8.417], [1.049, -1.901, 8.417], [3.782, -7.137, 8.719], [3.782, -3.569, 8.719], [6.078, -7.137, 9.303], [6.078, -3.569, 9.303], [2.936, -5.353, 9.303], [2.936, -1.784, 9.303], [5.235, -5.351, 9.996], [5.2, -8.956, 9.838], [1.653, -7.268, 10.18], [1.682, -3.596, 10.209], [3.068, -5.505, 11.359], [3.152, -1.684, 11.494], [5.677, -7.233, 11.651], [5.907, -3.551, 11.693], [1.843, -7.179, 12.217], [1.868, -3.602, 12.236], [4.997, -5.39, 12.231], [5.022, -9.021, 12.42], [0.971, -5.32, 12.882], [0.881, -1.868, 12.721], [3.649, -6.883, 13.426], [3.74, -3.693, 13.023], [5.188, -11.695, 15.018], [3.13, -10.536, 14.826], [7.222, -12.874, 14.654], [5.154, -9.321, 15.056], [3.058, -8.135, 14.868], [7.215, -10.546, 15.042], [5.126, -14.086, 14.826], [3.054, -12.929, 14.971], [7.214, -15.356, 14.74], [6.526, -11.727, 16.882], [4.407, -10.517, 16.91], [2.32, -9.334, 16.735], [6.534, -9.309, 16.912], [4.42, -8.126, 16.903], [2.336, -6.951, 16.904], [6.527, -14.087, 16.688], [4.434, -12.898, 16.893], [2.312, -11.681, 16.785], [5.134, -11.707, 18.828], [3.039, -10.518, 18.828], [7.229, -12.896, 18.828], [5.134, -9.328, 18.828], [3.039, -8.138, 18.828], [7.229, -10.518, 18.828], [5.134, -14.086, 18.828], [3.039, -12.896, 18.828], [7.229, -15.276, 18.828], [6.531, -11.707, 20.832], [4.436, -10.518, 20.832], [2.341, -9.328, 20.832], [6.531, -9.328, 20.832], [4.436, -8.138, 20.832], [2.341, -6.949, 20.832], [6.531, -14.086, 20.832], [4.436, -12.897, 20.832], [2.341, -11.707, 20.832]]}, "structure_relaxed_by_DFT": {"cell_angstrom": [[0.0, -7.137, 0.0], [6.285, -3.569, 0.0], [0.0, 0.0, 26.332]], "elements": ["O", "O", "O", "O", "Hf", "Hf", "Hf", "Hf", "O", "O", "O", "O", "O", "O", "O", "O", "Hf", "Hf", "Hf", "Hf", "O", "O", "O", "O", "O", "O", "O", "O", "Hf", "Hf", "Hf", "Hf", "O", "O", "O", "O", "Co", "Co", "Co", "Co", "Co", "Co", "Co", "Co", "Co", "Co", "Co", "Co", "Co", "Co", "Co", "Co", "Co", "Co", "Co", "Co", "Co", "Co", "Co", "Co", "Co", "Co", "Co", "Co", "Co", "Co", "Co", "Co", "Co", "Co", "Co", "Co"], "positions_angstrom": [[5.249, -5.54, 5.5], [5.249, -9.108, 5.5], [1.784, -7.182, 5.749], [1.784, -3.613, 5.749], [4.037, -7.074, 6.448], [4.037, -3.506, 6.448], [0.816, -5.418, 6.359], [0.816, -1.849, 6.359], [3.204, -5.347, 7.045], [3.204, -8.916, 7.045], [5.906, -7.262, 7.266], [5.906, -3.693, 7.266], [1.049, -5.47, 8.417], [1.049, -1.901, 8.417], [3.782, -7.137, 8.719], [3.782, -3.569, 8.719], [6.078, -7.137, 9.303], [6.078, -3.569, 9.303], [2.936, -5.353, 9.303], [2.936, -1.784, 9.303], [5.224, -5.359, 9.956], [5.183, -8.949, 9.73], [1.676, -7.254, 10.172], [1.666, -3.591, 10.21], [3.064, -5.422, 11.338], [3.187, -1.762, 11.49], [5.627, -7.263, 11.61], [5.841, -3.524, 11.631], [1.833, -7.171, 12.197], [1.917, -3.624, 12.237], [4.991, -5.403, 12.187], [5.026, -9.01, 12.464], [0.96, -5.345, 12.853], [0.869, -1.87, 12.549], [3.588, -6.824, 13.344], [3.784, -3.746, 13.14], [4.933, -11.448, 14.939], [2.897, -10.313, 14.978], [7.06, -12.662, 14.577], [4.99, -9.092, 15.144], [2.899, -7.92, 14.964], [7.023, -10.318, 15.074], [4.964, -13.881, 14.928], [2.875, -12.72, 15.048], [7.062, -15.111, 14.941], [6.347, -11.519, 16.927], [4.238, -10.306, 16.996], [2.128, -9.115, 16.904], [6.355, -9.102, 17.025], [4.234, -7.913, 16.996], [2.159, -6.737, 16.979], [6.356, -13.864, 16.876], [4.258, -12.675, 16.941], [2.152, -11.49, 16.961], [4.972, -11.496, 19.044], [2.877, -10.306, 19.044], [7.067, -12.685, 19.044], [4.972, -9.116, 19.044], [2.877, -7.927, 19.044], [7.067, -10.306, 19.044], [4.972, -13.875, 19.044], [2.877, -12.685, 19.044], [7.067, -15.064, 19.044], [6.369, -11.496, 21.048], [4.274, -10.306, 21.048], [2.179, -9.116, 21.048], [6.369, -9.116, 21.048], [4.274, -7.927, 21.048], [2.179, -6.737, 21.048], [6.369, -13.875, 21.048], [4.274, -12.685, 21.048], [2.179, -11.496, 21.048]]}, "notes_on_the_results": {"warnings": ["The ceramic's top, from which the height is taken, is at its highest O, and 0.25 Å above the bare face's. Of the atoms in its outer 1 Å, 1 of 4 O has risen by 0.25 Å, 1 of 4 Hf has risen by 0.31 Å and 1 of 4 O has sunk by 0.31 Å. The rest have kept their heights within 0.1 Å."]}, "run_times": ["search of a film's placings with PET-MAD (72 atoms): 173 s on 16 vCPUs (AMD EPYC).", "r²SCAN+rVV10 relaxation of a slab, 5 runs (36 to 72 atoms): 102 to 810 s each on 16 vCPUs (AMD EPYC, Intel Xeon).", "r²SCAN+rVV10 levels of a slab (72 atoms): 230 s on 16 vCPUs (Intel Xeon)."]}